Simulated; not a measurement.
{"formula": "Cr3Ge", "space_group": "Pm-3n", "property": "phonon-limited electrical resistivity", "method": {"name": "An attempt at harmonic phonons and their coupling to the electrons by linear response in r²SCAN, without spin–orbit coupling, and then at the Boltzmann equation, whose result our own script scales to the converged plasma energy", "program": "dft", "known_error": "In our tests it gave 0.35 to 1.6 times the measured resistivities of 37 compounds, and typically 0.85 times."}, "notes": ["The remaining notes are on the crystal's structure and ground state.", "r²SCAN puts the magnetic metals Cr, Fe and Co too low in energy beside many of their compounds, so one that has been made can seem unstable, most of all where that element is among its competing phases.", "r²SCAN can give a metal moments that are too large, or that the real one lacks, and can choose the wrong order."], "caution": "Some of these results are doubtful; see the notes after them.", "values": {"resistivity_300K_microohm_cm": null}, "structure": {"cell": {"a": 4.676}, "sites": [["Cr", "6c", 0.25, 0, 0.5], ["Ge", "2a", 0, 0, 0]], "relaxed_in": "r²SCAN", "starting_structure": "a calculated one from the Materials Project"}, "ground_state": {"method": "r²SCAN", "program": "dft", "energy_above_hull_meV_per_atom": 37, "magnetic_order": "antiferromagnetic"}, "notes_on_the_results": {"notes": ["No value is given. The ground state has moments, which a run in PBEsol didn't keep, and this calculation is of the crystal without them.", "The run's numbers follow all the same. They may be far off.", "The DFT code relaxed the crystal again in r²SCAN, where its volume is 8.1% smaller. Linear response gave its harmonic phonons and their coupling to the electrons, on a mesh that stands for a supercell 14 Å wide. The electrons' smearing of 0.4 eV, with which the phonons were calculated, can hide a weak charge-density wave. For the sums over the Fermi surface, the phonons and their coupling were interpolated onto a much denser mesh.", "By the Boltzmann equation, phonons give a perfect crystal 19.3 μΩ cm at 300 K.", "Carriers, in r²SCAN: a plasma energy of 4.82 eV, 0.72 states per eV per atom at the Fermi level, and a root mean square speed of 0.38 × 10⁶ m/s.", "Scattering: λ = 0.42, and λ_tr = 0.42 with each collision counted by how much it turns the current. Half of λ_tr comes from phonons under 31.2 meV. The lifetime, by Drude's formula, is 10.9 fs.", "In μΩ cm, the resistivity is 1207 λ_tr over the square of the plasma energy in eV, times 0.89 for how fully 300 K excites the phonons, and times 1.00 for the rest: the current favours the states that scatter least, and the bands change within kT of the Fermi level. With only the temperature and the phonons' excitation changed, as in Ziman's formula, it rises by 0.408% per K at 300 K, and falls to 1.5 μΩ cm at 77 K, where that formula errs high. Half of the resistivity at 77 K comes from phonons under 23.0 meV.", "The mean free path, weighted by the current, is 4.51 nm. A square wire 8 nm wide along an edge of the cubic cell would have 30.0 μΩ cm, if its walls scatter every electron diffusely. Wires in other directions may differ: in our two tests on cubic metals, they gave up to 7% more in NiAl, and about twice as much in ReO₃.", "By Drude's formula, the resistivity is scaled from the plasma energy on the Fermi surface's mesh to the converged one. The mean free path isn't scaled, and its change with the mesh isn't given. With an eighth of the points on the mesh for the Fermi surface, the resistivity comes out 2% higher, and the wire's differs by 4%. The full mesh's density of states is within 3% of the converged one. The phonons' own mesh wasn't refined. The phonons were calculated directly at none of the wavevectors that would double the primitive cell, so an instability there could be missed.", "The remaining notes are on the crystal's structure and ground state.", "In its magnetic order, a distortion strains the crystal by up to 0.8% and shifts atoms by up to 0.01 Å, which is averaged out in the structure that is given."]}, "run_times": {"this_property": ["r²SCAN single point, 2 runs (8 atoms): 4 s (5×5×5 k-mesh) and 8 s (11×11×11 k-mesh) on 4 vCPUs (AMD EPYC).", "r²SCAN relaxation (8 atoms, 500 k-points, 6 steps): 11 s on 4 vCPUs (AMD EPYC).", "r²SCAN DFPT electron–phonon coupling with its ground state, Boltzmann resistivity and Eliashberg equations (8 atoms, 6×6×6 k-mesh, 3×3×3 q-mesh, 18×18×18 fine k- and q-mesh): 41 min on 16 vCPUs (AMD EPYC).", "Together these used 11 vCPU-hours."]}}